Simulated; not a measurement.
{"formula": "TaRu3", "space_group": "Imm2", "property": "orbital make-up of the electronic states", "method": {"name": "r²SCAN, with Löwdin's projections of the states", "program": "our DFT code", "known_error": "In our tests on 61 crystals, our DFT code and VASP agreed within 0.05 eV on a centre and 1 point on a share nine times in ten, but another choice of orbitals often changes a share by 10 to 60% of itself, and typically moves a centre by 0.1 eV, or by 0.3 for an early metal's d and 0.7 for a metal's p."}, "notes": ["Our DFT code projects the states on free atoms' orbitals, made orthogonal by Löwdin's method, and our own script averages over energy, so counts and shares are approximate.", "A shell's centre is the mean energy of the middle 80% of its filled states, over all its element's atoms, and its marks are the means around their 10% and 90% points. Its count includes its share of the bonds, so a formally empty shell has one too.", "Energies are from the Fermi level, and states are counted down to −12 eV, or −17 for Ta 5d. A shell may have gaps between its marks, so its centre is a mean and needn't be a level. Weight in a distant band can pull a mark far out, and the centre too.", "Densities of states are of both spins, and are converged to about 5%, except beside narrow peaks and in dips. Those at the Fermi level are averaged over about 0.1 eV, so beside a steep edge they take in its tail.", "The rest of the states lies in shells that aren't named, such as most elements' outer s, or in no orbital, as between the atoms. Most metals' empty p shells aren't projected on, so their neighbours' counts and shares take in part of that weight.", "These states are calculated without spin–orbit coupling, which would split Ta 5d."], "caution": "The crystal's structure or ground state is in some doubt; see the notes after the results.", "values": {"filled_shells": {"Ta 5d": {"electrons_per_atom": 3.8, "centre_eV": -2.98, "lower_mark_eV": -5.3, "upper_mark_eV": -0.7}, "Ru 4d": {"electrons_per_atom": 7.2, "centre_eV": -2.83, "lower_mark_eV": -5.1, "upper_mark_eV": -0.8}}, "states_at_the_fermi_level_per_eV_per_atom": 0.6, "mean_states_per_eV_per_atom_in_ranges_from_the_fermi_level": {"−1.5 to 0 eV": 1.14, "−0.3 to 0 eV": 0.68, "0 to 0.3 eV": 0.64, "0 to 1.5 eV": 0.82}, "shares_at_the_fermi_level_percent": {"Ru 4d": 72, "Ta 5d": 17, "the rest": 11}, "states_at_the_fermi_level_per_eV_per_atom_of_its_element": {"Ta 5d": 0.4, "Ru 4d": 0.58}}, "structure": {"cell": {"a": 2.786, "b": 8.773, "c": 4.751}, "sites": [["Ta", "2a", 0, 0, 0], ["Ru", "2b", 0, 0.5, 0.0051], ["Ru", "4d", 0, 0.2473, 0.6739]], "relaxed_in": "r²SCAN", "starting_structure": "a calculated one from the Alexandria database"}, "ground_state": {"method": "r²SCAN", "program": "our DFT code", "energy_above_hull_meV_per_atom": 103, "magnetic_order": "none"}, "notes_on_the_results": {"notes": ["Within 1.5 eV of the Fermi level the density of states, per eV and atom and averaged over about 0.1 eV, is highest (1.62) at the lower end of that range. Within 1.5 eV of the Fermi level it is lowest (0.60) at the Fermi level.", "The remaining notes are on the crystal's structure and ground state.", "Another structure of this formula, one from the Materials Project in space group Pm-3m, lies 38 meV per atom below the crystal."]}, "run_times": {"this_property": ["Our DFT code, r²SCAN single point with density of states (4 atoms, 13×13×13 k-mesh, 25×25×25 k-mesh for the density of states): 39 s on 16 vCPUs (AMD EPYC)."]}}